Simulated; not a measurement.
{"formula": "Au3O2(CO3)2", "space_group": "P2_1/c", "property": "refractive index and optical absorption", "method": {"name": "r²SCAN by independent particles, moved to HSE06's gap, without excitons, local fields, phonons or spin–orbit coupling", "program": "dft", "known_error": "We have no test on magnets, and in our tests on 54 other crystals with direct gaps over 1.2 eV, it missed the refractive index measured below the gap by 3% on average."}, "notes": ["The onsets share the error of HSE06's gap. We have no test on such magnets, and in our tests on 44 magnetic insulators of 3d metals HSE06 missed the measured gap by 0.7 eV on average.", "The remaining notes are on the crystal's structure and ground state.", "r²SCAN can choose the wrong magnetic order, or give one to a crystal that really has none."], "caution": "The crystal's structure or ground state is in some doubt; see the notes after the results.", "structure": {"cell": {"a": 5, "b": 6.143, "c": 11.555, "beta": 90.97}, "sites": [["Au", "2a", 0, 0, 0], ["Au", "4e", 0.2435, 0.0147, 0.5914], ["C", "4e", 0.3323, 0.6655, 0.3183], ["O", "4e", 0.0643, 0.1854, 0.4609], ["O", "4e", 0.1132, 0.5585, 0.3358], ["O", "4e", 0.418, 0.6846, 0.2156], ["O", "4e", 0.4573, 0.7512, 0.9049]], "relaxed_in": "r²SCAN", "starting_structure": "a guess, made by putting other elements into another crystal's structure, and relaxing or resizing it with learned potentials"}, "values": {"refractive_index_at_long_wavelengths": 2.64, "electronic_permittivity": 7.1, "refractive_index_at_589_nm": 1.48, "refractive_index_at_589_nm_by_polarisation": {"at 41° from a": 0.78, "along b": 1.55, "at 40° from c": 2.12}, "birefringence_at_long_wavelengths": 0.935, "birefringence_at_589_nm": 1.338, "abbe_number": null, "onset_of_direct_absorption_at_1_per_μm_eV": 1.12, "onset_above_band_gap_eV": 0.04, "onset_of_direct_absorption_at_10_per_μm_eV": 1.25, "direct_absorption_at_589_nm_per_μm": 30, "efficiency_of_an_ideal_solar_cell_0.5_μm_thick_by_direct_absorption_percent": 28.4}, "ground_state": {"method": "r²SCAN", "program": "dft", "energy_above_hull_meV_per_atom": 30, "magnetic_order": "antiferromagnetic"}, "notes_on_the_results": {"notes": ["Every transition is moved up by 0.82 eV, which makes the least direct gap 1.12 eV, as in HSE06. The band gap in HSE06 is 1.08 eV, and without phonons nothing is absorbed between the two.", "The transition across r²SCAN's least direct gap is forbidden or nearly so: its Kane energy 2|p|²/m is under 0.01 eV. The first transition at that point whose mean Kane energy is 1 eV or more lies 2.99 eV higher.", "Some polarisation reaches 1 per μm at 1.12 eV, and at 1.24 eV all of them do, a spread of 0.13 eV. The first polarisation lies at 44° from a and the last at 40° from c, 87° apart.", "Up to 8 eV, the mean ε₂, smoothed, has peaks of 11 at 1.3 eV, 7.1 at 1.9 eV, 1.1 at 2.7 eV and 5.1 at 4.5 eV.", "Light of 589 nm lies above the direct gap, so the index there is the real part of a complex one, which we haven't tested and which can change fast with the wavelength. The mean index doesn't rise from 656 nm to 486, where it is 2.94 and 1.98, so it has no Abbe number.", "The mean indices, the absorption, its onsets and the efficiency are from n and k averaged over the three principal polarisations, whose permittivities are the eigenvalues of the complex tensor. The electronic permittivity is the mean of those eigenvalues in the static limit, and so needn't be the mean index squared. At 589 nm the three polarisations have indices of 0.78, 1.55 and 2.11, and coefficients 4πk/λ of 59, 27 and 2.3 per μm. The onsets that are given for single polarisations are for linear ones, which needn't be these. Where the polarisations differ much, a real film or powder can be far from their mean, depending on its grains' size and orientation. For the first polarisation, ε₁ is negative, and a flat face would reflect 71% of the light, so the coefficient says how fast light dies away inside the crystal, and not how much of a beam is absorbed. Strong transitions at lower photon energies push at least one polarisation's ε₁ near or below zero there. Local fields and those transitions' lifetimes would move and weaken that resonance, so the values at this wavelength are only rough.", "Sunlight (AM1.5G) offers 44.6 mA/cm² above the band gap of 1.08 eV, of which a film 500 nm thick on a mirror, with no reflection at its front, absorbs 39.3. With only the radiative loss of a perfect absorber with that gap, a film's efficiency would be 28.4%. That is as uncertain as the absorption near the edge.", "The shift exceeds the gap that it corrects, so the strength of the absorption near the edge is uncertain. Where that absorption is strong, the index is uncertain too, even at long wavelengths. In a magnet one shift for all transitions is crude, and those within an ion's own shell, which colour many such crystals, are missing. Its magnetic order, with its orbitals, has less symmetry than the given structure, and so adds to any difference between polarisations. Domains, or warmth, would average that part out. Local fields, which are strong in a molecule or a molecular ion, would lower the index most along its bonds, and can halve the birefringence, though they hardly changed a carbonate's. If p, d or f levels of Au form a band edge, spin–orbit coupling mixes them, which can brighten a weak or forbidden transition, though not one that parity forbids, and can shrink the spread between polarisations.", "The remaining notes are on the crystal's structure and ground state.", "The ground state's band edges weren't searched for again with spin–orbit coupling, so its gap with that may be too wide.", "In r²SCAN, a gap as narrow as this crystal's is often half the real one, or less."]}, "run_times": {"this_property": ["HSE06 single point with band energies (52 atoms, 8 k-points, bands at 3 k-points, spin-polarised): 2.4 min on 32 vCPUs (AMD EPYC).", "r²SCAN single point with independent-particle optics, 2 runs (52 atoms, 120 k-points, spin-polarised): 3.8 min (1 k-point for the optics, 59 empty bands) and 2.9 h (153 empty bands) on 16 vCPUs (AMD EPYC).", "Together these used 48 vCPU-hours."]}}